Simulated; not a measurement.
{"formula": "Lu2SiO5", "space_group": "C2/c", "property": "point defect", "of": {"defect": "As on Si's site"}, "method": {"name": "r²SCAN supercell at one k-point, searched from several starting structures in PBEsol, relaxed in VASP, given its energies by single points in our DFT code, corrected for its size, and set against HSE06's band edges", "program": "VASP 6.6.1 for the supercells' structures, with our DFT code for their energies, our DFT code for the band edges and the permittivity, and pydefect 0.10.1 for the correction", "known_error": "Twenty donors' levels were 0.15 eV from measured ones on average, but the seven deeper than 0.1 eV were 0.4 off and the worst 1.4; formation energies were 0.5 eV off for Schottky and Frenkel pairs, nearly all in halides, and a like calculation of neutral oxygen vacancies was 0.8 eV off. All those tests but the oxygen vacancies' had VASP's energies for the supercells, and not our DFT code's. The cells weren't relaxed again in our DFT code, which would usually change the energies only slightly. A capture's relaxation and emission peak are more sensitive to that."}, "notes": ["Charges from +1 to −3 were calculated, in a supercell of 96 atoms whose images lie 10.2 Å apart. There, at one mean-value k-point, away from Γ, VASP relaxed 20 defect structures with PBEsol, and then, with r²SCAN, the best at each charge that the defect held. A relaxation stops, often at its first step in the second functional, once it is predicted to gain under 4 meV more in the first or 8 meV in the second, and that gain is counted. One that runs out of steps may have up to 50 meV left. The size correction (after Kumagai and Oba) uses a static permittivity of 9.4 to 12.2 by axis.", "The remaining notes are on the crystal's structure and ground state.", "The gap in r²SCAN is typically 20 to 30% too narrow, by our tests."], "caution": "Some of these results are doubtful; see the notes after them.", "structure": {"cell": {"a": 14.256, "b": 6.641, "c": 10.225, "beta": 122.16}, "sites": [["Lu", "8f", 0.0371, 0.2438, 0.4675], ["Lu", "8f", 0.1408, 0.1225, 0.8371], ["Si", "8f", 0.1823, 0.4076, 0.3067], ["O", "8f", 0.0177, 0.0969, 0.8976], ["O", "8f", 0.0889, 0.4918, 0.1367], ["O", "8f", 0.1203, 0.2108, 0.325], ["O", "8f", 0.2018, 0.1502, 0.6769], ["O", "8f", 0.202, 0.4281, 0.9367]], "relaxed_in": "r²SCAN", "starting_structure": "a measured one from the Crystallography Open Database"}, "values": {"host_band_gap_eV": 6.25, "stable_charges": [1, -1, -3], "transition_levels": [{"charges": "+1/-1", "above_valence_band_eV": 4.08, "below_conduction_band_eV": 2.18}, {"charges": "-1/-3", "above_valence_band_eV": 5.31, "below_conduction_band_eV": 0.95}], "formation_energy_with_fermi_level_at_valence_band_top_eV": {"+1": -2.51, "0": 2.04, "-1": 5.65, "-2": 11.33, "-3": 16.26}, "formation_energy_with_fermi_level_in_mid_gap_eV": 0.62, "growth_for_these_energies": {"favours_the_defect": "most", "chemical_potentials_from_elements_at_0_K_eV": {"As": 0.0, "Si": -4.99}, "in_equilibrium_with": ["elemental As", "solid Lu₂O₃ from the Materials Project", "solid LuAsO₄ from the Materials Project"]}, "capture_of_a_carrier": {"charge_before": -1, "captures": "hole", "zero_phonon_line_eV": 3.61, "relaxation_energy_eV": 1.49, "mean_phonon_energy_meV": 47, "huang_rhys_factor": 31.4, "classical_barrier_to_nonradiative_capture_eV": 0.75, "emission_peak_if_radiative_eV": 2.11, "emission_width_at_300_K_eV": 0.74}}, "ground_state": {"method": "r²SCAN", "program": "our DFT code", "energy_above_hull_meV_per_atom": 0, "magnetic_order": "none"}, "notes_on_the_results": {"notes": ["Aligned by the mean electrostatic potential, HSE06's valence-band top lies 0.91 eV below r²SCAN's, and its conduction-band bottom 0.32 eV above r²SCAN's, whose gap is 5.02 eV with the supercell's settings. Unless it is said below, a deep level stays put while those edges move, so its depth changes by that edge's shift.", "The formation energies and levels are from single points in our DFT code with r²SCAN, at the same k-point, on the structures that VASP relaxed: the perfect cell's and the defect's at charges of +1, 0, −1, −2 and −3. The elements' energies are our DFT code's too, as the chemical potentials are. The structures, the spins, the orbitals that decide which states count and the relaxation that follows a capture are VASP's. So are r²SCAN's own gap and band edges above.", "The level (+1/−1) takes more than one electron at once (negative U), and there the charge 0 lies 0.47 eV higher. The level (−1/−3) takes more than one electron at once (negative U), and there the charge −2 lies 0.38 eV higher.", "At a charge of +1, it has 4 O at 1.67 to 1.70 Å, where Si had 4 O at 1.62 to 1.64 Å. At a charge of −1, it has 4 O at 1.79 to 2.14 Å, where Si had 4 O at 1.62 to 1.64 Å, and lies 0.4 Å off the site, and one O atom has moved 1.0 Å away from the defect's site. At a charge of −3, it has 2 O at 1.82 to 1.87 Å, where Si had 4 O at 1.62 to 1.64 Å (of which 2 O are now 3.03 to 3.14 Å away), and lies 1.4 Å off the site, and one O atom has moved 1.1 Å away from the defect's site.", "At a charge of −1 the defect can capture a hole from the valence-band top, which frees 3.61 eV. The atoms then move, by 5.7 amu^½ Å in mass-weighted distance, and give 1.49 eV to phonons, so the emission peaks at 2.11 eV. Of that relaxation, 0.36 eV is the correction for the cell's size, mostly for the ions' polarisation beyond it. The motion and its forces are only those within the cell. By the forces that set off that motion, the phonons' mean energy is 47 meV, and so the Huang–Rhys factor is 31. That makes the band 0.63 eV wide at half its height in the cold, and 0.74 eV at 300 K. The two states' parabolas cross 0.75 eV up, which is the classical barrier to capture without light. Any error in HSE06's gap passes into these energies. This capture is at the level (0/−1), 3.61 eV above the valence-band top and 2.65 eV below the conduction-band bottom. That isn't among the levels above, since the state at a charge of 0 misses being stable by 0.47 eV where it comes nearest. In that state, with one unpaired electron and 84% of the atoms' spin on two O and one As, it has 4 O at 1.75 to 1.87 Å, where Si had 4 O at 1.62 to 1.64 Å. Stiff modes rule the phonons' mean energy, so the Huang–Rhys factor is a lower bound. In our tests in GaN, this method's emission peaks were 0.15 to 0.9 eV too low.", "O₂ is taken as no richer than at 1000 K and 1 bar, and all else is at 0 K. With the Fermi level less than 2.51 eV above the valence-band top, or less than 0.83 eV below the conduction-band bottom, its energy is below zero, so it would form until it had pushed the Fermi level back.", "Only the nearest neighbours are listed, so longer bonds may be left out. HSE06 often makes so wide a gap too narrow, by a few tenths of an eV or, in the widest, by over 2 eV, so levels may lie further from one edge or both than is given, and one just inside the true gap may be missed. The edges' error also passes into the formation energies of charged states, and of those with a shallow or localised carrier.", "The remaining notes are on the crystal's structure and ground state.", "An estimate puts this formula's other structure higher. It rests on a stored DFT result in our DFT code's r²SCAN."]}, "run_times": {"this_property": ["Our DFT code, r²SCAN single point (32 atoms, 30 k-points): 24 s on 4 vCPUs (AMD EPYC).", "Our DFT code, HSE06 single point (32 atoms, 16 k-points): 1.9 min on 16 vCPUs (AMD EPYC).", "Our DFT code, r²SCAN single point with band energies (32 atoms, 60 k-points, bands at 4 k-points): 16 s on 16 vCPUs (AMD EPYC).", "Our DFT code, r²SCAN DFPT Γ-point phonons, permittivity and Born charges with their ground state (32 atoms, 30 k-points, further k-points of its own for the field's response): 1.9 min on 16 vCPUs (AMD EPYC).", "pydefect, finite-size charge corrections, 22 runs: 2 to 4 s each on 4 vCPUs (AMD EPYC), summing to 57 s.", "Our DFT code, r²SCAN single point, 6 runs (96 atoms, 1 k-point): from 36 s (charged cell) to 90 s (spin-polarised, charged cell) on 4 vCPUs (Intel Xeon), summing to 6.1 min.", "Its runs, timed or not, include those on the perfect crystal, and any on an element, but not those behind its hull of competing phases."]}}